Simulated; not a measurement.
{"formula": "YHfSbO6", "space_group": "P-31c", "property": "Seebeck coefficient against doping and temperature", "of": {"carriers": "electrons"}, "method": {"name": "Boltzmann equation at a constant relaxation time, on r²SCAN's bands with spin–orbit coupling", "program": "The DFT code and BoltzTraP2 26.3.1", "known_error": "In our only tests with gaps over 1 eV in r²SCAN, on three oxides and TiCoSb, whose gaps reach 2.2 eV, it fell short of all 14 measured coefficients, typically by a third. Our checks add no k-points between the lines that a note describes, so a value can occasionally be off by several times what they show, above all where many bands cross near an edge, as in a supercell."}, "notes": ["Each mass is that of one parabolic band with as many electrons and the same conductivity or Seebeck coefficient.", "The values without an axis are for grains of all orientations side by side.", "While one sign of carrier conducts, the coefficient depends on how the relaxation time changes with energy, and not on its length. The second set of values has scattering in proportion to the density of states, which in doped crystals missed measurements by more, nearly always falling short, and sometimes had the wrong sign.", "Doping only moves the Fermi level in the static crystal's bands, which is crude at 10²¹ per cm³. Phonon drag and polarons are left out, and whether the crystal can be so doped or so heated isn't calculated.", "The remaining notes are on the crystal's structure and ground state.", "The gap in r²SCAN is typically 20 to 30% too narrow, by our tests."], "structure": {"cell": {"a": 5.339, "c": 9.635}, "sites": [["Y", "2b", 0, 0, 0], ["Hf", "2c", "1/3", "2/3", 0.25], ["Sb", "2d", "2/3", "1/3", 0.25], ["O", "12i", 0.0139, 0.3627, 0.6369]], "relaxed_in": "r²SCAN", "starting_structure": "a calculated one from the Alexandria database"}, "values": {"net_doping_per_cm3": [1e+18, 1e+19, 1e+20, 1e+21], "seebeck_coefficient_microvolt_per_K": {"300 K": [-431, -239, -89, -78], "600 K": [-558, -363, -198, -123], "900 K": [-669, -472, -289, -154]}, "seebeck_coefficient_with_scattering_by_density_of_states_microvolt_per_K": {"300 K": [-379, -188, -43, 56], "600 K": [-471, -275, -96, 33], "900 K": [-548, -350, -161, -8]}, "seebeck_coefficient_by_axis_microvolt_per_K": {"a": {"300 K": [-432, -240, -90, -77], "600 K": [-560, -365, -200, -125], "900 K": [-671, -474, -291, -157]}, "c": {"300 K": [-425, -233, -83, -81], "600 K": [-550, -356, -193, -116], "900 K": [-659, -462, -280, -143]}}, "conductivity_over_relaxation_time_1e18_per_ohm_m_s": {"300 K": [0.046, 0.45, 4.0, 23], "600 K": [0.037, 0.37, 3.2, 20], "900 K": [0.026, 0.25, 2.4, 17]}, "conductivity_over_relaxation_time_by_axis_1e18_per_ohm_m_s": {"a": {"300 K": [0.056, 0.55, 5.0, 28], "600 K": [0.046, 0.45, 4.0, 25], "900 K": [0.032, 0.32, 2.9, 21]}, "c": {"300 K": [0.026, 0.25, 2.1, 12], "600 K": [0.02, 0.19, 1.7, 10], "900 K": [0.013, 0.13, 1.2, 8.2]}}, "fermi_level_above_the_conduction_band_bottom_eV": {"300 K": [-0.06, 0.0, 0.11, 0.29], "600 K": [-0.2, -0.07, 0.07, 0.25], "900 K": [-0.38, -0.2, -0.01, 0.2]}, "conductivity_mass_in_electron_masses": {"300 K": [0.62, 0.62, 0.7, 1.2], "600 K": [0.76, 0.77, 0.87, 1.4], "900 K": [1.1, 1.1, 1.2, 1.7]}, "seebeck_mass_in_electron_masses": {"300 K": [0.61, 0.62, 0.68, 2.7], "600 K": [0.82, 0.84, 1.0, 2.3], "900 K": [1.3, 1.3, 1.4, 2.1]}, "highest_power_factor_over_relaxation_time_1e10_W_per_m_K2_s": {"300 K": 14, "600 K": 30, "900 K": 40}, "doping_at_that_power_factor_per_cm3": {"300 K": 1e+21, "600 K": 1e+21, "900 K": 1e+21}, "seebeck_coefficient_at_that_power_factor_microvolt_per_K": {"300 K": -78, "600 K": -123, "900 K": -154}, "with_a_coefficient_of_at_least_100_microvolt_per_K": {"highest_power_factor_over_relaxation_time_1e10_W_per_m_K2_s": {"300 K": 3.3}, "doping_at_that_power_factor_per_cm3": {"300 K": 4e+19}, "seebeck_coefficient_at_that_power_factor_microvolt_per_K": {"300 K": -131}}, "gap_of_these_bands_eV": 4.37}, "ground_state": {"method": "r²SCAN", "program": "dft", "energy_above_hull_meV_per_atom": 72, "magnetic_order": "none"}, "notes_on_the_results": {"notes": ["The bands have a gap of 4.37 eV, against a gap of 4.38 eV without spin–orbit coupling.", "Within 0.3 eV of their bottom, the conduction bands have minima at Γ (one valley) and at M (3 valleys, 0.24 eV higher). Valleys with a barrier of under 15 meV between them count as one. Where two bands cross, the interpolation can make the crossing look like a valley.", "The sums count the calculated bands' states within 1.2 eV of the band edges, with BoltzTraP2's limit on the Fermi function's argument (fd._FD_XMAX) set to 60. For the second set, our script finds the mean squared velocity at each energy in bins of 0.005 meV, on up to eight randomly shifted k-meshes.", "BoltzTraP2 interpolated the bands from 312 k-points that symmetry leaves distinct, and misses further points near the edges by about 2 meV. The crystal's lattice planes lie up to 9.6 Å apart, so each k-point near a band edge was put on a line of 16 across the zone, at right angles to those planes. As a check, the sums were repeated with lines of half as many, and with a Fourier series that is smoother from one line to the next, each time with other random shifts. That changes the given tables of Seebeck coefficients and conductivities by 2% or less, with a coefficient's size taken as at least 86 μV/K and at most 500.", "The highest power factor is sought among the dopings of 10¹⁷ to 10²¹ per cm³ that give the coefficient the carriers' own sign, and leave the Fermi level within 0.5 eV of the gap. At 300, 600 and 900 K it is still rising at one of those limits. At 300 K its coefficient is under 100 μV/K in size, so the carriers' own conduction of heat would leave a poor thermoelectric."]}, "run_times": {"this_property": ["r²SCAN+SOC single point with band energies, 3 runs (18 atoms, 48 k-points): from 5 s (bands at 3 k-points) to 55 s (bands at 101 k-points) on 16 vCPUs, summing to 80 s.", "r²SCAN+SOC single point with band energies (18 atoms, 48 k-points, bands at 222 k-points): 78 s on 16 vCPUs (Intel Xeon).", "BoltzTraP2, band interpolation and Boltzmann transport, 3 runs (18 atoms, 16 bands): from 20 s (168 irreducible k-points) to 29 s (312 irreducible k-points) on 4 vCPUs (AMD EPYC), summing to 76 s.", "BoltzTraP2, band interpolation and search for valleys (18 atoms, 16 bands, 96 irreducible k-points): 2 s on 4 vCPUs (Intel Xeon).", "Together these used 47 vCPU-minutes."]}}